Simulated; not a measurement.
{"property": "how strain changes a hop's barrier", "host": "bixbyite Sc2O3", "formula": "Sc2O3", "defect": "an interstitial Al", "symbol": "Al_i", "method": "Plane-wave PAW DFT, in a supercell of 160 sites with one k-point away from Γ, Gaussian smearing of 0.01 eV and no symmetry, at 0 K and without vibrations, dispersion or spin–orbit coupling. The starts are the lowest form and the highest saddle of the lowest path for long-range travel that a search with elastic bands had found in r²SCAN, without strain and with an older build. r²SCAN relaxed the atoms to 0.005 eV/Å without strain, and to 0.01 at each strain of the series. The saddle, to twice those forces, came from a minimum-mode search that tested its curvature and order once but not its ends, and was mostly followed by relaxations across that mode and our own Newton steps along it. HSE06 and PBEsol each moved the atoms again, without strain. Each method has its own lattice and elastic constants, and its cutoff's middle is 570 eV in r²SCAN, 510 eV in HSE06 and 510 eV in PBEsol. Each relaxed cell was searched for lower electronic states. A strained one starts from the unstrained structure and magnetic order, so another form may come lower under strain. Dipoles come from the stress less the perfect supercell's, averaged over the defect's own symmetry. Charged formation energies have Kumagai and Oba's correction, with r²SCAN's static permittivity and its slope in the strain. Their dipoles take the band edge's own slope, in place of the program's estimated offset. A barrier is a plain difference of energies.", "known_error": "This kind missed its check against measurements. The main methods missed five measured migration volumes, all small, by 93% of their mean size on average. Only one was in a host with a gap, germanium, where r²SCAN has the right sign but over twice the size. No saddle's anisotropy was checked. A migration volume can depend on the supercell's size, mostly in oxides and Ge. In r²SCAN a larger supercell changed 13 of 77 migration volumes by over 10% and 0.5 Å³, with a median of 19% among those. Ten of them were among the 32 in oxides, and two among the five in Ge.", "definitions": "Strain and stress are positive in tension. The conventional cell's a lies along x and its b in the plane of x and y, and tensors are listed as xx, yy, zz, yz, xz and xy. The elastic dipole is minus the formation energy's slope in the strain, with the atoms' chemical potentials fixed. The relaxation volume is that energy's slope in the pressure, where 1 Å³ is 6.24 meV/GPa. It's the crystal's change of volume at a fixed number of sites. An atom's listed neighbours are only its nearest, and may leave out bonds that are over about a tenth longer. A charged defect's values depend on where its electrons go, and have the Fermi level tied to the valence band's top unless they name the conduction band. Where a strain splits either edge, dipoles and slopes take its mean. The barrier is the saddle's energy over the lowest form's, which needn't lie beside it, and leaves out the defect's formation. The migration dipole is the saddle's less the mean over the lowest form's orientations, and a positive migration volume means that pressure raises the barrier. Under biaxial strain the crystal is a film on the named plane with a free face, and under uniaxial stress a bar along the named direction with free sides, both by linear elasticity. Slopes are for the printed orientation under each equivalent plane or direction. The series takes at each sign the one that lowers the energy most, as if the defect could turn, and does so for the form and the saddle separately, so it gives the easiest copy of this hop, which needn't be enough for long-range travel. The barrier's slopes hold only while a strain splits the lowest form's orientations by less than kT.", "notes": ["Another form lay within 0.15 eV of the lowest, and could fall below it under strain.", "This charge needn't be the stable one at a given Fermi level."], "host_crystal": {"space_group": "Ia-3", "a_b_c_Å": {"r²SCAN": [9.834, 9.834, 9.834], "HSE06": [9.825, 9.825, 9.825], "PBEsol": [9.788, 9.788, 9.788]}, "volume_per_atom_Å3": {"r²SCAN": 11.89, "HSE06": 11.85, "PBEsol": 11.72}, "bulk_modulus_GPa": {"r²SCAN": 182, "HSE06": 182, "PBEsol": 179}, "elastic_constants_in_r²SCAN_GPa": {"C11": 288, "C12": 129, "C44": 93}, "band_gap_eV": {"r²SCAN": 4.44, "HSE06": 5.71, "PBEsol": 3.86}, "gap_under_pressure_meV_per_GPa": {"r²SCAN": 8.3, "HSE06": 8.1, "PBEsol": 6.1}}, "lowest_form": {"charge": 3, "net_spin_μB": 0, "structure_in_r²SCAN": {"point_group_within_0.1_Å": "2", "in_words": "One Al lies between the sites, with 4 O at 1.72 to 1.77 Å. The host's other largest moves are O by 0.43 Å and O by 0.43 Å.", "nearest_atoms_Å": ["Al 0.00 0.00 0.00", "O -0.91 -1.03 1.03", "O 0.91 -1.03 -1.03", "O -1.13 0.92 -1.00", "O 1.13 0.92 1.00"]}, "Bader_charges_and_volumes_in_r²SCAN": "Al +2.54 e and 3.1 Å³; the perfect host's O -1.40 e and 14.1 Å³; the perfect host's Sc +2.10 e and 8.6 Å³", "elastic_dipole_eV": {"r²SCAN": [19.8, 17.9, 17.8, 0.0, -2.1, 0.0], "HSE06": [19.9, 17.9, 18.0, 0.0, -1.9, 0.0], "PBEsol": [18.9, 17.4, 17.2, 0.0, -1.8, 0.0]}, "relaxation_volume_Å3": {"r²SCAN": 16.2, "HSE06": 16.3, "PBEsol": 16.0}, "relaxation_volume_with_the_Fermi_level_at_the_conduction_band_Å3": {"r²SCAN": 20.2, "HSE06": 20.2, "PBEsol": 18.9}}, "saddle": {"charge": 3, "net_spin_μB": 0, "structure_in_r²SCAN": {"point_group_within_0.1_Å": "1", "in_words": "One Al lies between the sites, with 3 O at 1.68 to 1.69 Å. The host's other largest moves are Sc by 0.57 Å, Sc by 0.37 Å and Sc by 0.34 Å.", "nearest_atoms_Å": ["Al 0.00 0.00 0.00", "O -1.45 0.68 -0.49", "O 0.72 -1.42 -0.57", "O 0.43 0.68 1.49", "Sc -0.78 -0.91 -2.31", "Sc 2.24 -0.78 1.07", "Sc -0.62 2.48 0.66"]}, "Bader_charges_and_volumes_in_r²SCAN": "Al +2.50 e and 3.9 Å³", "elastic_dipole_eV": {"r²SCAN": [17.1, 17.3, 13.5, 2.8, 5.2, -3.7], "HSE06": [17.1, 17.3, 13.4, 3.1, 5.4, -3.8], "PBEsol": [16.6, 17.1, 12.8, 2.6, 5.0, -3.7]}, "relaxation_volume_Å3": {"r²SCAN": 14.0, "HSE06": 14.0, "PBEsol": 13.9}, "relaxation_volume_with_the_Fermi_level_at_the_conduction_band_Å3": {"r²SCAN": 18.0, "HSE06": 17.9, "PBEsol": 16.8}}, "hop": {"largest_moves_between_its_ends": "Al by (-1.2, -0.9, 1.2) Å", "barrier_eV": {"r²SCAN": 1.69, "HSE06": 1.79, "PBEsol": 1.56}, "migration_dipole_eV": {"r²SCAN": [-1.4, -1.2, -5.0, 2.8, 5.2, -3.7], "HSE06": [-1.6, -1.3, -5.2, 3.1, 5.4, -3.8], "PBEsol": [-1.3, -0.7, -5.0, 2.6, 5.0, -3.7]}, "migration_volume_Å3": {"r²SCAN": -2.2, "HSE06": -2.4, "PBEsol": -2.1}, "slopes_of_the_barrier": {"meV_per_%_of_biaxial_strain": {"(0 0 1)": {"r²SCAN": -19, "HSE06": -17, "PBEsol": -26}, "(0 1 0)": {"r²SCAN": 54, "HSE06": 57, "PBEsol": 56}, "(1 0 0)": {"r²SCAN": 49, "HSE06": 51, "PBEsol": 46}}, "meV_per_%_of_strain_under_uniaxial_stress": {"[1 1 0]": {"r²SCAN": 39, "HSE06": 40, "PBEsol": 37}, "[1 -1 0]": {"r²SCAN": -53, "HSE06": -53, "PBEsol": -56}, "[1 0 -1]": {"r²SCAN": 85, "HSE06": 89, "PBEsol": 84}, "[1 0 1]": {"r²SCAN": -44, "HSE06": -46, "PBEsol": -41}, "[0 1 -1]": {"r²SCAN": 53, "HSE06": 57, "PBEsol": 50}, "[0 1 1]": {"r²SCAN": -16, "HSE06": -18, "PBEsol": -15}}}, "classical_rates_with_an_assumed_prefactor_of_1e13_per_s": {"at_400_°C": {"log10_of_hops_per_s": {"r²SCAN": 0.3, "HSE06": -0.4, "PBEsol": 1.3}, "factor_at_1_GPa_of_pressure": {"r²SCAN": 1.3, "HSE06": 1.3, "PBEsol": 1.3}, "range_of_the_methods_in_decades": 1.7}}}, "agreement_of_the_methods": "Each of the defect's volumes and slopes has 3 methods. Of the 14 that aren't close to zero, they agree on every sign, and their range is a median 8% of the largest size.", "series_in_r²SCAN": {"hydrostatic_pressure": {"volume_change_%": [-1.5, 0.0, 1.5], "pressure_GPa": [2.83, 0.0, -2.64], "lowest_form": {"mean_distance_from_Al_to_its_4_nearest_O_Å": [1.745, 1.744, 1.744]}, "saddle": {"mean_distance_from_Al_to_its_3_nearest_O_Å": [1.684, 1.686, 1.688]}, "barrier_eV": [1.654, 1.69, 1.73]}, "biaxial_strain_on_(0 0 1)_unless_another_is_named": {"strain_%": [-2.0, -1.0, 0.0, 1.0, 2.0], "stress_GPa": [-6.42, -3.11, 0.0, 2.92, 5.64], "volume_change_per_unit_strain": 1.1, "lowest_form": {"plane": ["(1 0 0)", "(1 0 0)", null, "(0 0 1)", "(0 0 1)"], "mean_distance_from_Al_to_its_4_nearest_O_Å": [1.743, 1.744, 1.744, 1.743, 1.743]}, "saddle": {"plane": ["(0 1 0)", "(0 1 0)", null, "(0 0 1)", "(0 0 1)"], "mean_distance_from_Al_to_its_3_nearest_O_Å": [1.689, 1.686, 1.686, 1.69, 1.697]}, "barrier_eV": [1.583, 1.649, 1.69, 1.674, 1.634]}, "uniaxial_stress_along_[1 1 0]_unless_another_is_named": {"strain_%": [-1.0, 0.0, 1.0], "stress_GPa": [-2.34, 0.0, 2.25], "volume_change_per_unit_strain": 0.42, "lowest_form": {"direction": ["[1 0 1]", null, "[1 0 -1]"], "mean_distance_from_Al_to_its_4_nearest_O_Å": [1.745, 1.744, 1.744]}, "saddle": {"direction": ["[1 0 -1]", null, "[1 -1 0]"], "mean_distance_from_Al_to_its_3_nearest_O_Å": [1.687, 1.686, 1.689]}, "barrier_eV": [1.625, 1.69, 1.66]}}, "run_times": ["r²SCAN relaxation and search for lower states of the perfect supercell, in the DFT code (160 atoms): 311 s on 8 vCPUs (AMD EPYC).", "r²SCAN relaxation and search for lower states, in the DFT code (161 atoms): 412 s on 8 vCPUs (Intel Xeon).", "r²SCAN relaxations and searches for lower states under strain of the perfect supercell, in the DFT code, 7 runs (160 atoms): 551 to 1,122 s each on 8 vCPUs (AMD EPYC).", "r²SCAN relaxations and searches for lower states under strain, in the DFT code (161 atoms): 2,880 s on 8 vCPUs (AMD EPYC 9755).", "r²SCAN saddle search and search for lower states, in the DFT code (161 atoms): 1,017 s on 8 vCPUs (Intel Xeon).", "r²SCAN saddle searches and searches for lower states under strain, in the DFT code (161 atoms): 3,578 s on 8 vCPUs (Intel Xeon).", "HSE06 relaxation and search for lower states of the perfect supercell, in the DFT code (160 atoms): 33 s on one H200.", "HSE06 relaxation and search for lower states, in the DFT code (161 atoms): 35 s on one H100.", "HSE06 saddle search and search for lower states, in the DFT code (161 atoms): 39 s on one H100.", "PBEsol relaxation and search for lower states of the perfect supercell, in the DFT code (160 atoms): 114 s on 8 vCPUs (AMD EPYC).", "PBEsol relaxation and search for lower states, in the DFT code (161 atoms): 194 s on 8 vCPUs (Intel Xeon).", "PBEsol saddle search and search for lower states, in the DFT code (161 atoms): 448 s on 8 vCPUs (Intel Xeon)."]}